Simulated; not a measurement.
{"formula": "Cs4ZnS3", "space_group": "P2_1/c", "property": "relaxed structure and formation energy", "method": {"name": "r²SCAN+rVV10", "program": "dft"}, "notes": ["A learned potential took the relaxation's first steps, and DFT finished it. No distortion of lower symmetry was looked for, except any that an order of spins or orbitals brings, so the crystal may be unstable against one.", "The hull is built from a list of measured and predicted phases of these elements, in the same method. Most of those were relaxed by a learned potential and then loosely by DFT, which in a few left the potential's cell as it was.", "A label such as Cs1 counts that element's sites, in the structure's order.", "The formation energy is relative to bcc Cs, hcp Zn and orthorhombic S₈.", "Our list of phases has no other structure of this formula, so none was compared.", "The gap in r²SCAN+rVV10 is typically 20 to 30% too narrow, by our tests."], "values": {"formation_energy_eV_per_atom": -1.28, "energy_above_hull_meV_per_atom": 6, "cohesive_energy_eV_per_atom": 3.03, "band_gap_eV": 2.48, "gap_is_direct": false, "least_direct_gap_eV": 2.51, "density_g_per_cm3": 3.8, "volume_Å3_per_atom": 37.9, "magnetic_order": "none", "dimensions_of_bonding": 3, "is_polar": false, "nearest_neighbours_Å": {"Zn–S": 2.25, "Cs–S": 3.37}, "neighbours": {"Cs1": "5 S at 3.42 to 3.78 Å, 1 Cs at 3.70 Å and 1 Zn at 3.70 Å", "Cs2": "4 S (3 at 3.43 to 3.46 and 1 at 3.98 Å) and 2 Zn at 3.51 and 3.85 Å [CsS₄, all to one side, with angles of 69 to 143°; 1 more S at 4.16 Å]", "Cs3": "6 S at 3.42 to 3.78 Å", "Cs4": "4 S at 3.37 to 3.42 Å [CsS₄, with angles of 70 to 138°]", "Zn": "3 S (2 at 2.25 and 1 at 2.26 Å) [ZnS₃ trigonal plane]", "S1 and S3": "1 Zn at 2.25 to 2.26 Å and 6 Cs at 3.38 to 3.78 Å", "S2": "1 Zn at 2.25 Å and 7 Cs at 3.37 to 3.98 Å"}, "lowest_mixture_of_other_formulas": [{"formula": "Cs2ZnS2", "space_group": "Ibam", "share_of_atoms": 0.625, "formation_energy_eV_per_atom": -1.29, "structure_is_by_analogy": true}, {"formula": "Cs2S", "space_group": "Pnma", "share_of_atoms": 0.375, "formation_energy_eV_per_atom": -1.279, "structure_is_from": "the Materials Project"}], "energy_above_that_mixture_meV_per_atom": 6}, "structure": {"cell": {"a": 8.35, "b": 19.284, "c": 8.162, "beta": 112.66}, "sites": [["Cs", "4e", 0.1429, 0.0662, 0.1495], ["Cs", "4e", 0.2037, 0.7107, 0.16], ["Cs", "4e", 0.3216, 0.5017, 0.1802], ["Cs", "4e", 0.3384, 0.1965, 0.7975], ["Zn", "4e", 0.2807, 0.6145, 0.7835], ["S", "4e", 0.0241, 0.5995, 0.8078], ["S", "4e", 0.2985, 0.601, 0.5176], ["S", "4e", 0.4827, 0.1454, 0.4773]], "relaxed_in": "r²SCAN+rVV10", "before_relaxation": {"source": "a guess, made by putting other elements into another crystal's structure, and relaxing or resizing it with learned potentials", "space_group": "P2_1/c", "cell": {"a": 8.492, "b": 19.662, "c": 8.258, "beta": 113.84}, "sites": [["Cs", "4e", 0.1448, 0.066, 0.1503], ["Cs", "4e", 0.2139, 0.7072, 0.1655], ["Cs", "4e", 0.3211, 0.5021, 0.1813], ["Cs", "4e", 0.3423, 0.1928, 0.8017], ["Zn", "4e", 0.2772, 0.6153, 0.7814], ["S", "4e", 0.0262, 0.5985, 0.8086], ["S", "4e", 0.295, 0.5972, 0.5194], ["S", "4e", 0.4847, 0.1482, 0.481]]}}, "notes_on_the_results": {"notes": ["The relaxed crystal is itself among the listed phases, one built by analogy with a form of Cs₄ZnO₃.", "No moments survive from a start with parallel spins.", "The band gap is indirect, from a point near k = (0.33, 0, −0.33) to Γ. The least direct gap lies at Γ. Here k is in the reciprocal axes of the conventional cell."], "on_the_method": {"known_error": "On compounds with a large volume per atom in our tests, it missed measured formation enthalpies by 0.06 eV per atom and volumes by 1.7% on average. Its competing phases and elements may have used any of our builds. Put on one zero, their energies agreed within 0.13 meV per atom in nine of ten, but about one magnetic run in fifty ended in another state."}}, "run_times": {"relaxation_and_ground_state": ["The learned potential PET-MAD, first guess at the structure, which DFT may not use (32 atoms): 12 s on 4 vCPUs (AMD EPYC).", "r²SCAN+rVV10 single point (32 atoms, 8 k-points, spin-polarised): 17 s on 16 vCPUs (Intel Xeon).", "r²SCAN+rVV10 relaxation, 2 runs (32 atoms): 20 s (8 k-points, 6 steps) and 32 s (30 k-points, 2 steps) on 16 vCPUs (Intel Xeon).", "r²SCAN+rVV10 single point with band energies, 2 runs (32 atoms, 8 k-points): 21 s (bands at 15 k-points) and 59 s (bands at 43 k-points) on 16 vCPUs (Intel Xeon).", "Together these used 41 vCPU-minutes."]}}